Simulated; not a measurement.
{"formula": "MnGe2O6", "space_group": "C2/c", "property": "altermagnetism and spin splitting", "method": {"name": "r²SCAN+U (U = 1.7 eV on Mn)", "program": "dft", "known_error": "Its classing of a given order agreed with a second analysis for all 137 antiferromagnets in our tests, so it is as sure as the calculated order and structure."}, "notes": ["The remaining notes are on the crystal's structure and ground state.", "In our tests on oxides, the gap in r²SCAN with a U missed measured ones by 0.5 eV on average, and was about as often too wide as too narrow.", "r²SCAN+U can choose the wrong magnetic order, or give one to a crystal that really has none."], "caution": "The crystal's structure or ground state is in some doubt; see the notes after the results.", "values": {"is_altermagnet": false, "largest_spin_moment_within_a_sphere_μB": 2.52}, "structure": {"cell": {"a": 9.773, "b": 8.612, "c": 5.468, "beta": 110.9}, "sites": [["Mn", "4e", 0, 0.0864, 0.25], ["Ge", "8f", 0.2022, 0.4066, 0.2599], ["O", "8f", 0.1022, 0.0793, 0.6276], ["O", "8f", 0.1331, 0.4743, 0.9418], ["O", "8f", 0.1465, 0.2139, 0.2416]], "relaxed_in": "r²SCAN+U (U = 1.7 eV on Mn)", "starting_structure": "a calculated one from the Alexandria database"}, "ground_state": {"method": "r²SCAN+U", "program": "dft", "energy_above_hull_meV_per_atom": 122, "magnetic_order": "antiferromagnetic"}, "notes_on_the_results": {"notes": ["In the calculated order, spins are opposed in all of the Mn–Mn pairs at 3.11 Å. The real crystal's pattern can be another.", "It isn't an altermagnet, since a translation takes one spin's atoms to the other's, which makes the two spins' bands the same at every k-point. None of the orders that were searched is one.", "The remaining notes are on the crystal's structure and ground state.", "Another structure of this formula, one from Alexandria in space group P4_2/mnm, lies 122 meV per atom below the crystal.", "In rougher runs, whose k-points may differ, another magnetic order lies only 1.2 meV per Mn above the one that is given, and has a gap in r²SCAN+U that is about 0.3 eV narrower."]}}